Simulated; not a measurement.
{"formula": "LiMg2InSe4", "space_group": "Pmn2_1", "property": "self-trapping of a carrier as a small polaron", "of": {"carrier": "electron"}, "method": {"name": "r²SCAN+rVV10 supercell at one k-point, searched from several distortions in PBEsol, with the carrier's self-interaction avoided by taking its energy from an orbital of the distorted, neutral cell and its forces from a run with a twentieth of it, and corrected for the cell's size", "program": "VASP 6.6.1, with our DFT code for the permittivities, and pydefect 0.10.1 for the correction", "known_error": "In 34 cases in oxides and halides, of which only three were free holes, it agreed with measurement on whether a carrier traps itself."}, "notes": ["The supercell has 48 atoms, and its images lie 9.9 Å apart. In that cell, at one mean-value k-point, away from Γ, VASP relaxed one starting distortion with PBEsol, and then with r²SCAN+rVV10 the lowest that stayed localised. In r²SCAN+rVV10, at that k-point, the undistorted cell's lowest empty orbital is 49% on Se and 47% on In, counting only what lies within spheres about the atoms, which would miss much of it if it is s-like. The electron's level is the energy of the lowest empty orbital of the distorted, neutral cell.", "A starting distortion around a single atom was calculated for In, and for no other element.", "The remaining notes are on the crystal's structure and ground state.", "The gap in r²SCAN+rVV10 is typically 20 to 30% too narrow, by our tests."], "structure": {"cell": {"a": 8.431, "b": 7.248, "c": 6.813}, "sites": [["Li", "2a", 0, 0.1624, 0], ["Mg", "4b", 0.2486, 0.3324, 0.4988], ["In", "2a", 0, 0.8309, 0.4977], ["Se", "2a", 0, 0.1668, 0.6269], ["Se", "2a", 0, 0.8313, 0.1171], ["Se", "4b", 0.246, 0.3326, 0.1211]], "relaxed_in": "r²SCAN+rVV10", "starting_structure": "a calculated one from the Alexandria database"}, "values": {"trapping_energy_eV": 0.0}, "ground_state": {"method": "r²SCAN+rVV10", "program": "our DFT code", "energy_above_hull_meV_per_atom": 13, "magnetic_order": "none"}, "notes_on_the_results": {"notes": ["A localised electron is only metastable, and costs 0.16 eV more than a free one at the conduction-band bottom. So the trapping energy is given as 0. Its level lies 0.41 eV below that edge, and the distortion costs 0.57 eV.", "39% of its orbital is on one In, with 50% in all on four Se nearby. The In's 4 bonds to Se, of 2.59 Å, lengthen by 0.15 Å.", "These energies already include pydefect's correction for the cell's small size, mostly for the ions' polarisation beyond it. It lowers the electron's energy by 0.12 eV and deepens its level by 0.24 eV, but those parts depend on the supercell, and only the totals belong to the crystal. The correction uses a high-frequency permittivity of 4.7 to 4.8 by axis, and a static permittivity of 7.0 to 7.6 by axis."]}, "run_times": {"this_property": ["Our DFT code, r²SCAN single point, 2 runs (16 atoms): 16 s (24 k-points) and 33 s (96 k-points) on 4 vCPUs (Intel Xeon).", "Our DFT code, r²SCAN single point with band energies (16 atoms, 24 k-points, bands at 54 k-points): 28 s on 16 vCPUs (Intel Xeon).", "Our DFT code, r²SCAN single point with band energies (16 atoms, 24 k-points, bands at 4 k-points): 20 s on 4 vCPUs (Intel Xeon).", "Our DFT code, r²SCAN DFPT Γ-point phonons, permittivity and Born charges with their ground state (16 atoms, 36 k-points, further k-points of its own for the field's response): 2.1 min on 16 vCPUs (Intel Xeon).", "pydefect, finite-size charge corrections, 2 runs: 2 to 4 s each on 4 vCPUs (AMD EPYC)."]}}